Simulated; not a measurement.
{"molecule": "Al(nBu)Cl2", "what": "The cross section and rate for the ionisation of butyldichloroaluminium by electrons, with its polarisability, in the gas", "formula": "C4H9AlCl2", "ligands": {"nBu": "butyl"}, "about": "Each species is calculated as one molecule in vacuum, in its lowest form found. Molecules are chosen to fill series, and some have never been made.", "series": ["The ions of M(nBu)Cl2, in the gas", "The ions of AlCl2X, in the gas", "The ions of Al(nBu)X2, in the gas"], "method": {"structure": "The lowest form found of the neutral, a singlet, from starts that the learned potential OrbMol-v2 proposed. It was relaxed in ωB97X-D3(BJ), in PySCF.", "cross_section": "The binary-encounter-Bethe (BEB) model of Kim and Rudd (Phys. Rev. A 50, 3954), a formula with no fitted constant, on the binding and kinetic energies of Hartree–Fock orbitals from PySCF 2.15.1. Those are in def2-TZVP. The level with the largest share (97%) of the orbital that ωB97X-D3(BJ)'s ion lacks is moved to ωB97M-V's vertical ionisation energy, as is any that lies above that, and the others keep Hartree–Fock's energies, which are often too deep. The rates depend strongly on those levels, so they're rougher than the peak. It's the total over all the ions that a collision gives, but leaves out excitation followed by autoionisation. Orbitals of like energies are listed together. Atoms beyond Ne have that basis uncontracted, and SBKJC core potentials, after Huo and Kim (Chem. Phys. Lett. 319, 576). Ionisation from those cores is left out.", "on_G₀W₀'s_levels": "The same sum, on ωB97X-D3(BJ)'s orbitals in that basis, with their binding energies from PySCF's G₀W₀ (density-fitted, by analytic continuation), and with no level moved. Each estimates a band of the photoelectron spectrum, without spin–orbit coupling, though beyond about 20 eV a real band often breaks up into satellites. Levels that DFT puts deeper than 40 eV only keep DFT's energies, and are marked so. A level's make-up is Löwdin's, in the free atoms' orbitals.", "dipole_and_polarisability": "ωB97M-V without its VV10 term, in PySCF, with all electrons in x2c-TZVPPall and diffuse functions. The polarisability is the electronic part alone, from the dipole in small static fields."}, "checks_against_measurements": ["On 13 measured peak cross sections of main-group molecules (etchants, CO2 and halides of Si, Ga, Ge and Sn), BEB on Hartree–Fock's levels is off by a mean of 1.54 Å² (20.6%), and it misses the limits that were set beforehand (20% in values, 50% in their differences, and 85% of those with the right sign). Its mean signed error is -9.8%, and its largest is 3.71 Å². Its differences between related molecules are 38% off, and 10 of the 11 that are clearly not zero have the right sign. On those 13, BEB on G₀W₀'s levels is off by 22.7%, and misses the limits too. On 7 more (alcohols, oxides of nitrogen and C2H2), which are too few to judge, the two are off by 12.5% and 20.6%, or 16.1% and 19.5% with a rough value for SiMe4.", "The rates, and the cross sections away from the peak, aren't checked.", "On 240 measured photoelectron bands up to 20 eV, of 50 small closed-shell molecules with no metal (matched in order), G₀W₀ is off by a mean of 0.24 eV (1.6%) and at most 1.0 eV, which passes the limit of 3% that was set beforehand. On 58 measured first bands of closed shells, many with heavy atoms, G₀W₀ is off by a mean of 0.15 eV (1.3%) and at most 0.5 eV, which passes the limit of 3% that was set beforehand. Radicals' aren't checked.", "On 16 measured polarisabilities (of hydrides, halides, three metallocenes and OsO4), ωB97M-V is off by a mean of 0.31 Å³ (3.6%), which passes the limit of 6% that was set beforehand, as do its trends. It had no case like this one, so this counts as unchecked."], "vertical_ionisation_energy_eV": {"ωB97M-V": 10.2, "PBE0-D3(BJ)": 9.92, "r²SCAN-D4": 9.7, "B2GP-PLYP-D3(BJ)": 10.17, "CCSD(T)": 10.29}, "Hartree–Fock_orbitals_[binding_eV,kinetic_eV,electrons]": [[11.1, 28.4, 2, "moved to the ionisation energy"], [12.3, 23.8, 4], [12.6, 26.4, 2], [13.1, 26.3, 4], [13.2, 28.3, 2], [13.7, 25.3, 2], [14.1, 30.0, 2], [14.8, 26.0, 4], [15.9, 22.8, 2], [16.2, 25.8, 2], [17.6, 23.5, 4], [21.5, 32.8, 2], [24.2, 33.7, 2], [26.9, 35.3, 2], [29.0, 14.7, 2], [29.4, 16.9, 2], [29.8, 30.8, 2], [305.7, 435.9, 8]], "BEB_cross_section_Å²": {"12 eV": 0.248, "15 eV": 1.94, "20 eV": 6.4, "30 eV": 12.7, "50 eV": 17.9, "70 eV": 18.9, "100 eV": 18.3, "200 eV": 14.3, "500 eV": 8.23, "1000 eV": 4.95}, "its_peak": {"eV": 72, "Å²": 18.9}, "BEB_rate_coefficient_for_Maxwellian_electrons_m³_per_s": {"kT = 2 eV": {"value": 2.8e-16, "with_the_methods'_highest_and_lowest_ionisation_energies": [2.8e-16, 3.2e-16]}, "kT = 3 eV": {"value": 2.8e-15, "with_the_methods'_highest_and_lowest_ionisation_energies": [2.8e-15, 3.1e-15]}, "kT = 5 eV": {"value": 2.2e-14, "with_the_methods'_highest_and_lowest_ionisation_energies": [2.2e-14, 2.3e-14]}, "kT = 10 eV": {"value": 1.2e-13, "with_the_methods'_highest_and_lowest_ionisation_energies": [1.2e-13, 1.3e-13]}}, "on_G₀W₀'s_levels": {"G₀W₀_levels_[binding_eV,kinetic_eV,electrons,make-up]": [[10.5, 29.0, 2, "57% C 2p, 20% Cl 3p"], [11.7, 24.3, 4, "92% Cl 3p"], [11.9, 27.2, 2, "59% Cl 3p, 26% C 2p"], [12.3, 26.5, 4, "42% Cl 3p, 32% C 2p"], [12.5, 28.2, 2, "45% C 2p, 34% Cl 3p"], [13.0, 25.9, 2, "67% Cl 3p"], [13.2, 30.4, 2, "58% C 2p, 22% Cl 3p"], [14.0, 26.5, 4, "48% C 2p, 28% H 1s"], [15.0, 24.6, 4, "49% C 2p, 22% Cl 3p"], [16.4, 23.8, 4, "66% C 2p, 25% H 1s"], [19.3, 33.5, 2, "34% H 1s, 31% C 2p"], [21.5, 34.4, 2, "41% C 2s, 29% H 1s"], [23.6, 36.2, 2, "55% C 2s, 27% H 1s"], [24.6, 14.9, 2, "85% Cl 3s"], [25.0, 19.4, 2, "64% Cl 3s"], [25.6, 28.9, 2, "48% C 2s, 20% Cl 3s"], [279.8, 435.5, 8, "99% C 1s", "DFT's"]], "BEB_cross_section_Å²": {"12 eV": 0.264, "15 eV": 2.67, "20 eV": 7.75, "30 eV": 14.8, "50 eV": 20.2, "70 eV": 21.1, "100 eV": 20.2, "200 eV": 15.6, "500 eV": 8.93, "1000 eV": 5.36}, "its_peak": {"eV": 70, "Å²": 21.1}, "BEB_rate_coefficient_for_Maxwellian_electrons_m³_per_s": {"kT = 2 eV": 3.6e-16, "kT = 3 eV": 3.6e-15, "kT = 5 eV": 2.6e-14, "kT = 10 eV": 1.5e-13}, "agreement": "Its first level, at 10.48 eV, is 3% above ωB97M-V's vertical ionisation energy. Its peak is 11% above that on Hartree–Fock's levels, and its rate at kT = 3 eV is 26% above theirs."}, "in_ωB97M-V": {"dipole_moment_D": 3.04, "mean_polarisability_Å³": 14.9}, "atoms_in_ωB97X-D3(BJ)_Å": "Al 0.000 0.000 0.000; C 0.718 -1.778 2.009; C -0.594 -2.566 1.996; C -1.772 -1.774 1.415; C -1.492 -1.230 0.003; H 1.168 -1.685 0.998; H 0.592 -0.778 2.460; H 1.502 -2.287 2.589; H -0.837 -2.875 3.026; H -0.451 -3.496 1.419; H -2.003 -0.933 2.094; H -2.668 -2.418 1.414; H -2.384 -0.706 -0.382; H -1.291 -2.060 -0.697; Cl 1.571 -0.111 -1.386; Cl -0.064 1.747 1.161", "run_times": ["ωB97X-D3(BJ) relaxations of a neutral species, with its vibrations, and its single points in four functionals and with spin–orbit coupling, and its ions at that structure, its Hartree–Fock orbitals and its dipole in small fields, in PySCF (16 atoms): 657 s on 8 vCPUs (AMD EPYC).", "ωB97X-D3(BJ) single points of a neutral and its cation, with the neutral's Hartree–Fock orbitals and G0W0 levels, in PySCF (16 atoms): 67 s on 8 vCPUs (AMD EPYC)."]}